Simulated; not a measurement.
{"formula": "HfNb2C3", "space_group": "Immm", "property": "relaxed structure and formation energy", "method": {"name": "r²SCAN", "program": "dft", "known_error": "On alloys and other crystals with few anions or none in our tests, it missed measured formation enthalpies by 0.05 eV per atom and volumes by 1.5% on average. Its competing phases and elements may have used any of our builds. Put on one zero, their energies agreed within 0.13 meV per atom in nine of ten, but about one magnetic run in fifty ended in another state."}, "notes": ["A learned potential took the relaxation's first steps, and DFT finished it. No distortion of lower symmetry was looked for, except any that an order of spins or orbitals brings, so the crystal may be unstable against one.", "The values with spin–orbit coupling rest on a further run, with no atom moved. All the others leave it out.", "The hull is built from a list of measured and predicted phases of these elements, in the same method. Most of those were relaxed by a learned potential and then loosely by DFT, which in a few left the potential's cell as it was.", "In our tests the cohesive energies of 22 transition metals missed by 0.4 eV per atom on average, and a compound carries its elements' errors in proportion.", "The states at the Fermi level are averaged over about 0.1 eV.", "A label such as C1 counts that element's sites, in the structure's order.", "The formation energy is relative to hcp Hf, bcc Nb and graphite.", "Our list of phases has no other structure of this formula, so none was compared."], "structure": {"cell": {"a": 3.204, "b": 4.529, "c": 9.607}, "sites": [["Hf", "2a", 0, 0, 0], ["Nb", "4i", 0, 0, 0.3348], ["C", "2d", 0.5, 0, 0.5], ["C", "4j", 0.5, 0, 0.1687]], "relaxed_in": "r²SCAN", "before_relaxation": {"source": "a calculated one from the Alexandria database", "space_group": "Immm", "cell": {"a": 3.211, "b": 4.558, "c": 9.641}, "sites": [["Hf", "2a", 0, 0, 0], ["Nb", "4i", 0, 0, 0.3348], ["C", "2d", 0.5, 0, 0.5], ["C", "4j", 0.5, 0, 0.1683]]}}, "values": {"formation_energy_eV_per_atom": -0.797, "energy_above_hull_meV_per_atom": 3, "cohesive_energy_eV_per_atom": 7.81, "band_gap_eV": 0.0, "states_at_fermi_level_per_eV_per_atom": 0.29, "unenhanced_sommerfeld_coefficient_mJ_per_K2_per_mol_of_atoms": 0.68, "density_g_per_cm3": 9.54, "volume_Å3_per_atom": 11.62, "magnetic_order": "none", "formation_energy_with_spin_orbit_eV_per_atom": -0.797, "band_gap_with_spin_orbit_eV": 0.0, "states_at_fermi_level_with_spin_orbit_per_eV_per_atom": 0.29, "dimensions_of_bonding": 3, "is_polar": false, "nearest_neighbours_Å": {"Nb–C": 2.25, "Hf–C": 2.26}, "neighbours": {"Hf": "6 C (2 at 2.26 and 4 at 2.28 Å), 10 Nb (8 at 3.20 and 2 at 3.22 Å) and 2 Hf at 3.20 Å [HfC₆ octahedron]", "Nb": "6 C (2 at 2.25 and 4 at 2.26 Å), 7 Nb (1 at 3.17, 2 at 3.20 and 4 at 3.22 Å) and 5 Hf (4 at 3.20 and 1 at 3.22 Å) [NbC₆ octahedron]", "C1": "4 Nb at 2.25 Å and 2 Hf at 2.26 Å", "C2": "4 Nb at 2.26 Å and 2 Hf at 2.28 Å"}, "lowest_mixture_of_other_formulas": [{"formula": "HfNbC2", "space_group": "R-3m", "share_of_atoms": 0.667, "formation_energy_eV_per_atom": -0.88, "structure_is_from": "the Materials Project"}, {"formula": "Nb6C5", "space_group": "C2/m", "share_of_atoms": 0.306, "formation_energy_eV_per_atom": -0.699, "structure_is_from": "the Materials Project"}, {"formula": "C", "share_of_atoms": 0.028}], "energy_above_that_mixture_meV_per_atom": 3}, "notes_on_the_results": {"notes": ["Through its 6 C, Hf shares edges with 2 Hf and 10 Nb, and corners with 2 Hf (Hf–C–Hf 180°) and 4 Nb. Through its 6 C, Nb shares edges with 5 Hf and 7 Nb, and corners with 2 Hf and 4 Nb (Nb–C–Nb 178 to 180°).", "No lower state came from starting with parallel spins."]}, "run_times": {"relaxation_and_ground_state": ["The learned potential PET-MAD, first guess at the structure, which DFT may not use (6 atoms): 19 s on 4 vCPUs (Intel Xeon).", "r²SCAN single point, 5 runs (6 atoms): from 7 s (480 k-points, light settings) to 12 s (1,125 k-points) on 4 vCPUs (AMD EPYC), summing to 48 s.", "r²SCAN relaxation (6 atoms, 540 k-points, 6 steps): 15 s on 4 vCPUs (AMD EPYC).", "r²SCAN relaxation (6 atoms, 1,125 k-points, 5 steps): 11 s on 16 vCPUs (AMD EPYC).", "r²SCAN single point with band energies (6 atoms, 576 k-points, bands at 478 k-points): 7 s on 16 vCPUs (AMD EPYC).", "r²SCAN single point with density of states (6 atoms, 243 k-points, 1,944-point k-mesh for the density of states): 10 s on 4 vCPUs (AMD EPYC).", "r²SCAN+SOC single point with density of states (6 atoms, 243 k-points, 1,944-point k-mesh for the density of states): 14 s on 16 vCPUs (AMD EPYC).", "Together these used 15 vCPU-minutes."]}}